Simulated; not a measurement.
{"material": "amorphous SiO₂/largely crystalline HfO₂ with an oxide layer of 75% Ac and 25% Lu", "family": "dipole layers between amorphous silica and largely crystalline hafnia", "design": {"dopant": "Ac", "codopant": "Lu", "share": 25}, "added_cations_1e14_per_cm2": {"Ac": 5.44, "Lu": 1.81}, "method": "Learned potentials made this structure. NEP89 quenched the two films, and PET-MAD relaxed them, and then, with every mass set to 25 u, melted the middle of the stack at 5000 K, held it at 3200 K for 4.5 ps, cooled it to 1400 K in 9 ps and then to 100 K, and relaxed it. r²SCAN at 500 eV (PAW, Γ point, dipole correction) then relaxed it for up to 12 steps, towards 0.12 eV/Å. Atoms tagged 0 stayed where the potentials put them, and those tagged 2 moved as one body. The undoped stacks' and crystalline oxides' values were calculated beforehand in the DFT code, with the same PAW files. A threshold shift is the vacuum step of a blank, which is the same stack with a layer of HfO₂, less this stack's.", "check_against_measurements": "This method missed its check: for six elements, differences between mean shifts were 0.32 V off, where 0.25 was allowed and predicting no change gives 0.44. That supports a large change's direction, and not its size. The other quantities are unchecked. No measured shift was compared for Ac. No measured shift was compared for Lu.", "limits": "There is no silicon channel, gate metal or fixed charge, and the layer was put at the interface by hand. The potentials have no explicit long-range electrostatics. PET-MAD's energies favour large dipoles more than r²SCAN's do, so it probably exaggerates differences between layers. The slab's free faces can set its gap. The melt's height is fixed by an assumed volume for each oxide, which the added thickness mostly repeats.", "note": "This is one small glass. Its step scatters from glass to glass by 0.6 to 1.2 V, depending on the layer, so only the mean of many is a prediction. A state's shares are as the DFT code divides it among the atoms, and another division would give other shares.", "zero_of_the_shifts": "The blank only adds HfO₂ to HfO₂, which should shift nothing, yet its vacuum step lies 0.26 ± 0.05 V from that of the stack with no layer, for an unknown cause. So the zero of these shifts is unsure by about that much, and those from the blank were mostly more negative than the measured ones.", "threshold_shift_of_all_cells_V": {"mean": -0.499, "standard_error": 0.071, "cells": 128, "mean_from_the_stack_with_no_layer": -0.234}, "r2SCAN": {"vacuum_step_hafnia_less_silica_eV": -1.867, "slab_gap_eV": 3.828, "highest_filled_state_shares": {"Si": 0.04, "O": 0.89, "Hf": 0.0, "Ac": 0.06, "Lu": 0.0}, "lowest_empty_state_shares": {"Si": 0.0, "O": 0.39, "Hf": 0.6, "Ac": 0.0, "Lu": 0.0}, "threshold_shift_V": 0.448, "largest_force_left_eV_per_angstrom": 0.377, "dopants": {"Ac": {"effective_coordination_number": 5.69, "oxygen_bond_angstrom": 2.521, "share_of_its_oxygens_on_Si": 0.43, "share_of_its_oxygens_on_Hf": 0.48}, "Lu": {"effective_coordination_number": 4.83, "oxygen_bond_angstrom": 2.159, "share_of_its_oxygens_on_Si": 0.2, "share_of_its_oxygens_on_Hf": 0.5}}, "Si_O_Si_bridges": 43, "oxygens_on_one_Si": 10, "O_O_bonds": 0}, "structure_from_the_learned_potentials": {"cell_angstrom": [10.5, 10.5, 30.0], "elements": "Si O O Si Si Si Si O O Si Si O Si O O O O O O Si O O Si O O O O Si O Si O Si O O O O O O Si O O O Si O Si O Si Si O Si O Si Si O O Si O O O O O O O Si O Si O O O O O O O O O Hf Hf Hf O O O Hf O Hf O Hf O Hf Hf Hf O O O Hf O O Hf Hf O O Hf Hf O O O Hf O O Hf O O Hf O O O O O Hf Hf O O Hf O O Hf O O Hf Hf O O O O O O O O O O O Hf O O O Ac Lu O O O O O O O O O Ac O O Ac Ac Lu Ac Ac O", "tags": "00011000001101010111011001100101111101110100111110001101111001001010101012121222221222212211211211212121112211121121212211221222211121121121112211111111111111111111", "positions_angstrom": [[0.76, 0.581, 6.076], [4.452, 4.374, 8.242], [8.65, 3.185, 6.965], [4.194, 3.647, 12.323], [9.404, 3.434, 10.497], [4.683, 7.5, 6.775], [5.706, 1.906, 6.168], [0.191, 9.733, 6.782], [2.17, 0.05, 5.423], [8.631, 1.666, 6.376], [6.268, 7.096, 10.78], [4.683, 7.133, 10.479], [9.533, 9.768, 7.925], [1.156, 5.426, 17.274], [4.379, 6.017, 6.162], [10.254, 3.932, 11.771], [1.183, 1.844, 7.001], [2.581, 10.463, 11.956], [8.131, 3.854, 13.691], [9.528, 0.468, 10.568], [5.341, 3.475, 5.904], [5.796, 10.135, 9.399], [3.089, 6.114, 13.812], [3.704, 10.429, 7.678], [3.813, 7.754, 8.131], [5.317, 0.265, 11.864], [0.012, 6.78, 11.395], [9.352, 4.511, 7.568], [2.787, 3.875, 6.265], [1.028, 4.982, 15.742], [4.206, 8.718, 5.785], [7.279, 2.929, 12.639], [10.072, 9.923, 9.462], [4.25, 6.882, 14.577], [7.469, 1.475, 13.305], [9.827, 1.943, 10.016], [7.197, 1.58, 5.625], [6.691, 8.574, 11.387], [3.24, 4.349, 9.34], [6.734, 6.047, 11.862], [8.646, 0.603, 7.618], [5.746, 3.423, 12.632], [1.56, 3.396, 7.212], [2.054, 3.38, 8.758], [3.337, 7.254, 9.59], [3.862, 4.054, 10.801], [1.388, 7.496, 11.652], [3.83, 0.891, 11.554], [2.195, 8.131, 10.349], [7.62, 7.162, 7.924], [9.89, 1.242, 5.382], [4.726, 0.668, 8.708], [6.466, 10.085, 10.881], [3.519, 2.172, 12.505], [8.622, 8.436, 7.921], [1.199, 10.213, 12.768], [7.129, 6.852, 9.422], [3.874, 1.274, 9.964], [1.632, 3.512, 15.413], [9.582, 4.357, 9.165], [0.354, 4.46, 6.933], [1.004, 8.637, 12.792], [4.675, 0.869, 5.448], [4.265, 4.461, 6.617], [10.412, 0.403, 11.967], [3.661, 10.243, 6.053], [2.605, 5.823, 9.407], [8.454, 5.859, 7.34], [9.951, 4.987, 15.324], [5.608, 1.663, 7.785], [7.88, 3.229, 11.132], [6.298, 7.531, 7.037], [4.964, 5.06, 20.865], [6.594, 1.595, 24.615], [4.629, 8.627, 20.84], [5.156, 1.594, 23.09], [6.264, 1.597, 19.013], [10.412, 5.09, 23.085], [6.268, 10.343, 22.803], [9.039, 5.088, 24.554], [3.743, 6.85, 22.61], [10.406, 1.594, 23.086], [10.24, 3.352, 19.009], [5.154, 8.595, 23.095], [3.741, 10.347, 22.607], [7.742, 10.342, 24.187], [9.001, 3.334, 22.602], [3.746, 6.723, 20.499], [7.744, 6.842, 24.188], [7.745, 3.339, 24.185], [10.09, 8.648, 20.887], [7.534, 6.449, 15.005], [3.783, 8.599, 24.567], [0.989, 5.113, 19.281], [10.03, 6.796, 18.982], [8.994, 6.844, 22.603], [3.681, 0.018, 20.55], [8.784, 10.394, 20.379], [1.342, 8.594, 24.614], [10.159, 5.083, 20.949], [2.492, 6.844, 24.192], [8.787, 3.339, 20.434], [6.277, 3.342, 22.794], [1.669, 1.268, 17.364], [10.127, 1.552, 20.922], [3.564, 3.366, 20.507], [1.028, 3.342, 22.794], [6.6, 5.09, 24.615], [1.003, 1.624, 19.218], [10.097, 0.01, 18.829], [7.64, 1.615, 20.593], [2.493, 3.342, 24.189], [9.008, 9.38, 15.555], [2.054, 10.007, 19.598], [1.021, 6.844, 22.801], [2.571, 6.645, 12.387], [1.019, 10.345, 22.801], [8.778, 6.787, 20.549], [2.489, 10.345, 24.191], [9.035, 8.594, 24.558], [5.407, 4.679, 16.829], [6.034, 8.795, 18.869], [3.784, 1.594, 24.564], [3.75, 3.34, 22.606], [6.139, 4.994, 18.938], [6.269, 6.845, 22.804], [1.348, 5.091, 24.615], [10.406, 8.595, 23.087], [5.161, 5.091, 23.091], [2.273, 3.442, 18.831], [7.615, 5.144, 20.461], [7.403, 10.385, 18.778], [8.991, 10.345, 22.601], [7.472, 3.299, 18.723], [6.123, 1.751, 16.881], [6.595, 8.593, 24.618], [2.438, 5.071, 20.736], [5.092, 6.836, 18.918], [1.342, 1.597, 24.616], [9.177, 1.706, 15.738], [0.774, 8.603, 19.081], [2.421, 1.695, 20.691], [3.788, 5.093, 24.56], [9.035, 1.589, 24.56], [8.782, 6.089, 12.853], [5.734, 6.652, 16.006], [4.975, 1.622, 20.915], [4.832, 10.466, 18.869], [6.307, 8.534, 16.936], [0.653, 8.672, 17.141], [1.756, 6.051, 14.765], [7.943, 0.255, 10.864], [1.111, 0.407, 14.23], [7.545, 8.338, 20.191], [4.869, 3.242, 18.941], [9.168, 7.274, 16.601], [7.499, 5.921, 17.785], [2.124, 7.132, 19.415], [7.167, 0.151, 15.286], [3.571, 2.849, 16.78], [0.188, 0.083, 16.252], [10.462, 2.613, 13.785], [7.79, 3.755, 16.247], [3.557, 4.56, 13.486]]}, "structure_after_r2SCAN": {"cell_angstrom": [10.5, 10.5, 30.0], "elements": "Si O O Si Si Si Si O O Si Si O Si O O O O O O Si O O Si O O O O Si O Si O Si O O O O O O Si O O O Si O Si O Si Si O Si O Si Si O O Si O O O O O O O Si O Si O O O O O O O O O Hf Hf Hf O O O Hf O Hf O Hf O Hf Hf Hf O O O Hf O O Hf Hf O O Hf Hf O O O Hf O O Hf O O Hf O O O O O Hf Hf O O Hf O O Hf O O Hf Hf O O O O O O O O O O O Hf O O O Ac Lu O O O O O O O O O Ac O O Ac Ac Lu Ac Ac O", "tags": "00011000001101010111011001100101111101110100111110001101111001001010101012121222221222212211211211212121112211121121212211221222211121121121112211111111111111111111", "positions_angstrom": [[0.76, 0.581, 6.076], [4.452, 4.374, 8.242], [8.65, 3.185, 6.965], [4.331, 3.611, 12.259], [9.438, 3.456, 10.476], [4.683, 7.5, 6.775], [5.706, 1.906, 6.168], [0.191, 9.733, 6.782], [2.17, 0.05, 5.423], [8.631, 1.666, 6.376], [6.265, 7.046, 10.771], [4.694, 7.075, 10.458], [9.533, 9.768, 7.925], [1.013, 5.63, 16.986], [4.379, 6.017, 6.162], [10.267, 4.079, 11.699], [1.183, 1.844, 7.001], [2.661, 10.437, 11.894], [8.098, 4.002, 13.612], [9.577, 0.427, 10.58], [5.341, 3.475, 5.904], [5.781, 10.107, 9.38], [3.429, 6.196, 13.655], [3.704, 10.429, 7.678], [3.813, 7.754, 8.131], [5.384, 0.266, 11.854], [0.08, 6.947, 11.245], [9.352, 4.511, 7.568], [2.787, 3.875, 6.265], [1.259, 5.148, 15.469], [4.206, 8.718, 5.785], [7.422, 2.967, 12.543], [10.124, 9.935, 9.428], [4.63, 7.129, 14.103], [7.936, 1.563, 13.128], [9.904, 1.939, 10.134], [7.197, 1.58, 5.625], [6.707, 8.535, 11.348], [3.24, 4.355, 9.336], [6.68, 5.98, 11.846], [8.646, 0.603, 7.618], [5.831, 3.156, 12.523], [1.56, 3.396, 7.212], [2.054, 3.38, 8.758], [3.359, 7.242, 9.582], [3.903, 4.063, 10.779], [1.485, 7.515, 11.644], [3.893, 0.895, 11.546], [2.307, 8.177, 10.376], [7.62, 7.162, 7.924], [9.89, 1.242, 5.382], [4.726, 0.668, 8.708], [6.492, 10.051, 10.844], [3.539, 2.192, 12.479], [8.622, 8.436, 7.921], [1.307, 10.179, 12.752], [7.141, 6.825, 9.415], [3.921, 1.312, 9.964], [1.777, 3.64, 15.242], [9.582, 4.357, 9.165], [0.354, 4.46, 6.933], [1.199, 8.589, 12.885], [4.675, 0.869, 5.448], [4.265, 4.461, 6.617], [10.471, 0.243, 11.949], [3.661, 10.243, 6.053], [2.594, 5.826, 9.397], [8.454, 5.859, 7.34], [10.318, 5.307, 14.727], [5.608, 1.663, 7.785], [7.9, 3.329, 11.022], [6.298, 7.531, 7.037], [5.251, 5.518, 20.601], [6.892, 2.03, 24.34], [4.971, 9.041, 20.606], [5.454, 2.029, 22.814], [6.571, 2.029, 18.763], [10.709, 5.525, 22.81], [6.566, 10.778, 22.527], [9.336, 5.524, 24.278], [4.04, 7.285, 22.334], [10.704, 2.029, 22.811], [10.547, 3.732, 18.797], [5.451, 9.031, 22.819], [4.038, 10.782, 22.331], [8.039, 10.778, 23.912], [9.298, 3.769, 22.326], [4.002, 7.167, 20.23], [8.042, 7.277, 23.912], [8.042, 3.774, 23.91], [10.403, 9.077, 20.622], [7.825, 6.643, 15.004], [4.08, 9.034, 24.292], [1.265, 5.541, 19.041], [10.41, 7.226, 18.75], [9.292, 7.279, 22.327], [4.044, 0.426, 20.279], [9.088, 10.78, 20.095], [1.64, 9.03, 24.339], [10.446, 5.52, 20.661], [2.789, 7.279, 23.916], [9.09, 3.753, 20.199], [6.575, 3.778, 22.518], [2.098, 1.597, 17.215], [10.455, 1.96, 20.683], [3.864, 3.804, 20.226], [1.325, 3.777, 22.519], [6.897, 5.525, 24.339], [1.309, 2.06, 18.99], [10.448, 0.42, 18.556], [7.964, 2.016, 20.3], [2.791, 3.777, 23.913], [9.333, 9.674, 15.511], [2.393, 10.326, 19.492], [1.318, 7.279, 22.526], [2.566, 6.498, 12.338], [1.316, 10.78, 22.525], [8.982, 7.216, 20.158], [2.787, 10.78, 23.916], [9.332, 9.029, 24.282], [5.945, 5.269, 16.779], [6.415, 9.144, 18.624], [4.082, 2.03, 24.288], [4.047, 3.776, 22.33], [6.469, 5.51, 18.822], [6.567, 7.28, 22.528], [1.645, 5.526, 24.339], [10.703, 9.03, 22.812], [5.458, 5.526, 22.815], [2.573, 3.911, 18.554], [7.896, 5.485, 20.411], [7.736, 10.804, 18.426], [9.288, 10.78, 22.325], [7.773, 3.813, 18.516], [6.361, 2.234, 16.661], [6.892, 9.028, 24.342], [2.729, 5.488, 20.508], [5.278, 7.283, 18.667], [1.64, 2.033, 24.34], [9.446, 2.023, 15.687], [1.115, 8.99, 18.87], [2.768, 2.118, 20.391], [4.086, 5.528, 24.284], [9.332, 2.024, 24.284], [8.87, 6.179, 12.663], [5.946, 7.094, 15.714], [5.308, 2.064, 20.656], [5.203, 10.85, 18.625], [6.449, 8.966, 16.648], [1.062, 9.014, 16.935], [2.404, 6.156, 14.924], [7.979, 0.192, 10.785], [1.288, 0.497, 14.14], [7.858, 8.934, 20.112], [5.175, 3.671, 18.696], [9.653, 7.536, 16.346], [7.847, 6.968, 18.295], [2.438, 7.461, 19.061], [7.458, 0.445, 15.286], [3.863, 3.195, 16.544], [0.478, 0.423, 16.195], [10.584, 2.676, 13.601], [8.123, 4.12, 16.046], [3.929, 4.625, 13.451]]}, "run_times": ["melt and quench of 2 cells with the learned potential PET-MAD, 64 runs (164 atoms): 3,224 to 7,169 s each on 4 vCPUs (AMD EPYC, Intel Xeon).", "r²SCAN relaxation, 128 runs (164 atoms): 343 to 2,541 s each on 16 vCPUs (AMD EPYC, Intel Xeon).", "HSE06 single point, 4 runs (164 atoms): 760 to 2,092 s each on 16 vCPUs (AMD EPYC, Intel Xeon)."]}